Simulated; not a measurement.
{"formula": "Bi2CuO4", "space_group": "I4cm", "property": "phonon spectrum", "method": {"name": "harmonic phonons by finite displacements in r²SCAN", "program": "The DFT code for the forces and phonopy 4.13 for the dynamical matrices, with our own scripts for the force constants, their interpolation and the sums", "known_error": "In our tests of r²SCAN on magnetic insulators, mostly with a U, the highest optical frequency at Γ, without any longitudinal shift, was typically 1% from the measured one and at worst 35% (17 crystals), and the entropy, which lacks the spins' part, up to 22% too low (4). Those tests had phonopy's usual interpolation, and not this one, which hasn't been tested against measurement. It's least sure for the softest sound waves, which it can make too stiff or too soft, and so for the displacements, above all in layers, chains or molecules."}, "notes": ["The force constants are from frozen waves at 4 distinct wavevectors, on a superlattice that is at least 11 Å across.", "The LO–TO splitting is from Born charges and ε∞ found by perturbation theory with PBEsol+U, on the crystal as relaxed in PBEsol+U, with a U of 7 eV on Cu, so the longitudinal modes and the highest frequency are less sure than the rest.", "The optical frequencies at Γ are without the shift of the longitudinal modes.", "The sums over the modes are given whether or not the crystal survives to each temperature, and leave out anharmonicity, thermal expansion and the spins' part.", "An instability between the calculated wavevectors could be missed, as could a weak one to a uniform strain.", "The Debye temperature is that of a Debye spectrum with the same mean frequency, and can lie far from the usual one, which rests on the sound waves.", "Wavevectors q are in the reciprocal axes of the conventional cell. After ≡ comes the shortest equivalent one.", "The vibrations are calculated without spin–orbit coupling, which can shift them with such heavy atoms.", "The remaining notes are on the crystal's structure and ground state.", "A real form can lie above another if it is made at high pressure or temperature. DFT can also misrank two forms, as r²SCAN puts rutile above anatase, and hcp Co above bcc.", "r²SCAN binds monovalent Cu in oxides too weakly against divalent Cu and the metal, by about 0.1 eV for each Cu atom in our test against measurement. So it makes Cu₂O unstable against CuO and Cu, though the real one is stable.", "r²SCAN can choose the wrong magnetic order, or give one to a crystal that really has none."], "caution": "The crystal's structure or ground state is in some doubt; see the notes after the results.", "structure": {"cell": {"a": 8.858, "c": 5.532}, "sites": [["Bi", "8c", 0.1696, 0.6696, 0], ["Cu", "4a", 0, 0, 0.2046], ["O", "16d", 0.1119, 0.1861, 0.1893]], "relaxed_in": "r²SCAN", "starting_structure": "a calculated one from the Alexandria database"}, "values": {"has_imaginary_modes": false, "highest_frequency_cm-1": 644, "optical_frequencies_at_gamma_cm-1": [49, 57, 76, 84, 84, 111, 122, 122, 138, 149, 149, 149, 168, 222, 225, 225, 250, 261, 261, 275, 300, 355, 355, 356, 400, 400, 441, 442, 442, 445, 486, 486, 510, 533, 533, 583, 612, 612, 640], "highest_longitudinal_frequency_at_gamma_cm-1": 644, "frequencies_at_zone_boundary_cm-1": {"q = (1/2, 1/2, 0)": [29, 34, 38, 57, 70, 71, 74, 74, 96, 122, 125, 136, 144, 158, 172, 187, 200, 208, 226, 247, 250, 263, 284, 335, 347, 362, 371, 382, 410, 424, 450, 454, 461, 483, 502, 502, 530, 544, 599, 612, 621, 642], "q = (0, 0, 1) ≡ (1, 0, 0)": [37, 37, 47, 48, 73, 73, 92, 93, 119, 119, 131, 150, 165, 165, 165, 166, 179, 188, 188, 220, 284, 284, 304, 349, 349, 356, 372, 372, 398, 410, 426, 426, 474, 486, 486, 518, 548, 557, 565, 624, 638, 638], "q = (1/2, 0, 1/2)": [53, 53, 67, 67, 70, 70, 80, 80, 130, 130, 137, 137, 152, 152, 192, 192, 198, 198, 261, 261, 289, 289, 314, 314, 318, 318, 414, 414, 420, 420, 449, 449, 484, 484, 494, 494, 530, 530, 606, 606, 627, 627]}, "dispersion_cm-1": {"(ζ, 0, 0)": {"ζ = 0": [0, 0, 0, 49, 57, 76, 84, 85, 111, 122, 127, 138, 149, 149, 150, 168, 222, 225, 231, 250, 261, 272, 275, 300, 355, 356, 367, 400, 400, 441, 442, 445, 448, 486, 510, 533, 533, 562, 583, 612, 613, 640], "ζ = 1/2*": [24, 44, 48, 56, 57, 74, 78, 82, 107, 128, 129, 132, 146, 156, 166, 173, 202, 205, 227, 228, 276, 277, 279, 327, 354, 361, 364, 383, 409, 430, 440, 448, 451, 465, 496, 524, 546, 560, 589, 614, 618, 639], "ζ = 1": [37, 37, 47, 48, 73, 73, 92, 93, 119, 119, 131, 150, 165, 165, 165, 166, 179, 188, 188, 220, 284, 284, 304, 349, 349, 356, 372, 372, 398, 410, 426, 426, 474, 486, 486, 518, 548, 557, 565, 624, 638, 638]}, "(ζ, ζ, 0)": {"ζ = 0": [0, 0, 0, 49, 57, 76, 84, 85, 111, 122, 127, 138, 149, 149, 150, 168, 222, 225, 231, 250, 261, 272, 275, 300, 355, 356, 367, 400, 400, 441, 442, 445, 448, 486, 510, 533, 533, 562, 583, 612, 613, 640], "ζ = 1/4*": [18, 20, 51, 52, 52, 73, 80, 80, 109, 112, 133, 136, 146, 151, 169, 170, 204, 218, 233, 252, 257, 262, 282, 318, 352, 358, 369, 391, 405, 431, 447, 449, 451, 493, 501, 520, 533, 544, 605, 610, 612, 640], "ζ = 1/2": [29, 34, 38, 57, 70, 71, 74, 74, 96, 122, 125, 136, 144, 158, 172, 187, 200, 208, 226, 247, 250, 263, 284, 335, 347, 362, 371, 382, 410, 424, 450, 454, 461, 483, 502, 502, 530, 544, 599, 612, 621, 642]}, "(0, 0, ζ)": {"ζ = 0": [0, 0, 0, 49, 57, 76, 84, 84, 122, 122, 124, 138, 149, 149, 149, 168, 225, 225, 226, 250, 261, 261, 275, 300, 355, 355, 400, 400, 441, 442, 442, 445, 486, 486, 490, 510, 533, 533, 583, 612, 612, 644], "ζ = 1/2*": [39, 39, 59, 72, 72, 74, 84, 86, 130, 130, 134, 140, 145, 164, 192, 192, 202, 202, 255, 271, 272, 301, 301, 307, 326, 326, 391, 419, 419, 419, 445, 476, 476, 488, 504, 504, 514, 538, 577, 624, 624, 631], "ζ = 1": [37, 37, 47, 48, 73, 73, 92, 93, 119, 119, 131, 150, 165, 165, 165, 166, 179, 188, 188, 220, 284, 284, 304, 349, 349, 356, 372, 372, 398, 410, 426, 426, 474, 486, 486, 518, 548, 557, 565, 624, 638, 638]}}, "density_of_states": {"bin_width_cm-1": 40, "percent_of_modes": [2, 13, 6, 12, 7, 5, 6, 6, 5, 2, 9, 7, 5, 5, 2, 8, 0]}, "mean_frequency_cm-1": 296, "mean_frequency_by_element_cm-1": {"Bi": 112, "Cu": 228, "O": 406}, "debye_temperature_of_the_mean_frequency_K": 569, "widest_gap_cm-1": 0, "zero_point_energy_meV_per_atom": 55.1, "vibrational_free_energy_meV_per_atom": {"50 K": 55, "100 K": 52, "200 K": 38, "298 K": 16, "600 K": -90, "1000 K": -286}, "vibrational_entropy_J_per_K_mol_atoms": {"50 K": 3.2, "100 K": 8.4, "200 K": 17.8, "298 K": 25.2, "600 K": 40.8, "1000 K": 53.1}, "isochoric_heat_capacity_J_per_K_mol_atoms": {"50 K": 5.2, "100 K": 10.1, "200 K": 16.9, "298 K": 20.4, "600 K": 23.6, "1000 K": 24.4}, "isochoric_specific_heat_at_298_K_J_per_g_K": 0.261, "mean_on_site_force_constant_N_per_m": {"Bi": 233, "Cu": 246, "O": 176}, "rms_displacement_along_one_axis_at_298_K_Å": {"Bi": 0.088, "Cu": 0.084, "O": 0.103}, "rms_displacement_along_one_axis_at_0_K_Å": {"Bi": 0.032, "Cu": 0.04, "O": 0.059}, "rms_displacement_by_axis_at_298_K_Å": {"Bi": {"c": 0.09, "perpendicular to c": 0.088}, "Cu": {"c": 0.095, "perpendicular to c": 0.078}, "O": {"c": 0.112, "perpendicular to c": 0.099}}}, "measured": ["Measured on CuBi2O4 (P4/ncc): highest zone-centre phonon 589 cm⁻¹ (film, 700 nm, 295 K, Raman)."], "ground_state": {"method": "r²SCAN", "program": "dft", "energy_above_hull_meV_per_atom": 88, "magnetic_order": "antiferromagnetic"}, "notes_on_the_results": {"notes": ["For the interpolation, each force constant, apart from the dipoles' part, which is summed by Ewald's method, is shared among its pair's periodic images, with weights that fall as the seventh power of their distance, and the shares are then adjusted to meet Born and Huang's conditions of rotational invariance and zero stress. That leaves the modes at the superlattice's own wavevectors as they were calculated.", "The zone's boundary is listed only where a wave doubles the cell. The softest mode there has 72% of its kinetic energy on Bi, 15% on Cu and 13% on O, and moves the atoms mostly perpendicular to c.", "The spectrum has no gap wider than 6 cm⁻¹.", "The forces are those of its calculated antiferromagnetic order at 0 K.", "The dispersion's lines are in the reciprocal axes of the conventional cell, and run from Γ up to the wave that doubles the primitive cell. A point with * is interpolated, which is least sure for the lowest branches, and can make a real mode imaginary, or an imaginary one real. At ζ = 0 the longitudinal modes have their shift for that direction.", "The remaining notes are on the crystal's structure and ground state.", "The crystal lies 88 meV per atom above another structure of this formula, a measured one (COD 1006031) in space group P4/ncc.", "Without a U, the gap in r²SCAN of a compound with moments on an open d shell can be several times too narrow."]}, "run_times": {"this_property": ["r²SCAN single point, 52 runs (spin-polarised): from 15 s (14 atoms, 128 k-points) to 92 s (28 atoms, 64 k-points) on 16 vCPUs, summing to 42 min.", "PBEsol+U single point, 5 runs (14 atoms, spin-polarised): from 7 s (32 k-points, light settings) to 27 s (180 k-points) on 4 vCPUs, summing to 63 s.", "PBEsol+U search for the lowest filling of the orbitals, 2 runs (14 atoms, 3×3×3 k-mesh, spin-polarised, light settings): 11 to 16 s each on 4 vCPUs (Intel Xeon).", "PBEsol+U relaxation (14 atoms, 45 k-points, spin-polarised, 6 steps): 18 s on 4 vCPUs (Intel Xeon).", "PBEsol+U single point with band energies, 3 runs (14 atoms, 180 k-points, spin-polarised): from 15 s (bands at 34 k-points) to 16 s (bands at 55 k-points) on 16 vCPUs (AMD EPYC), summing to 47 s.", "PBEsol+U single point with band energies, 2 runs (14 atoms, 180 k-points, spin-polarised): 32 s (bands at 17 k-points) and 41 s (bands at 23 k-points) on 4 vCPUs (Intel Xeon).", "PBEsol+U DFPT permittivity and Born charges with their ground state (14 atoms, 81 k-points, further k-points of its own for the field's response, spin-polarised): 60 s on 16 vCPUs (AMD EPYC).", "phonopy, phonon spectrum and thermal properties from given force constants (14 atoms): 11 s on 4 vCPUs (Intel Xeon).", "phonopy, phonon spectrum and thermal properties from given force constants (14 atoms): 20 s on 1 vCPU (Intel Xeon).", "phonopy, phonon density of states from given force constants (14 atoms): 7 s on 1 vCPU (Intel Xeon).", "phonopy, phonon dispersion from given force constants (14 atoms): 1 s on 1 vCPU (Intel Xeon).", "Together these used 12 vCPU-hours."]}}